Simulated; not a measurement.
{"formula": "C18H11ClN2S", "space_group": "P-1", "property": "Bader charges", "method": {"name": "r²SCAN+rVV10, with Bader's analysis of the density", "program": "our DFT code", "known_error": "In our tests on over 100 crystals, our DFT code's and VASP's mean charges of an element differed by 0.01 e in the median, and by about 0.3 e at most, in perchlorates, where our DFT code's match a calculation with all the electrons."}, "notes": ["Sites are numbered by element in the order of the structure's list, and are given only where an element's atoms differ by 0.05 e or more.", "A Bader charge is not an oxidation state: in a salt it's usually smaller, and in an alloy it also counts how the atoms share the space.", "Our own script averages the atoms' charges, and gives any maximum of the density on a bond between two like atoms of a non-metal or metalloid to those atoms.", "The remaining notes are on the crystal's structure and ground state.", "In a crystal of molecules, the gap in r²SCAN+rVV10 was typically 35 to 45% narrower than by G₀W₀ in our tests."], "structure": {"cell": {"a": 7.434, "b": 8.7, "c": 11.477, "alpha": 91.28, "beta": 102.82, "gamma": 99.39}, "sites": [["C", "2i", 0.0024, 0.0816, 0.1537], ["C", "2i", 0.0472, 0.6865, 0.7459], ["C", "2i", 0.0721, 0.2155, 0.2293], ["C", "2i", 0.0778, 0.6767, 0.087], ["C", "2i", 0.0809, 0.7399, 0.3269], ["C", "2i", 0.0877, 0.3308, 0.8748], ["C", "2i", 0.0884, 0.3002, 0.7558], ["C", "2i", 0.1881, 0.9532, 0.8988], ["C", "2i", 0.2372, 0.7216, 0.7996], ["C", "2i", 0.2463, 0.7186, 0.1704], ["C", "2i", 0.2503, 0.7508, 0.2911], ["C", "2i", 0.2553, 0.0558, 0.573], ["C", "2i", 0.3074, 0.8542, 0.8765], ["C", "2i", 0.3524, 0.2061, 0.431], ["C", "2i", 0.3466, 0.6158, 0.5246], ["C", "2i", 0.4265, 0.0962, 0.6538], ["C", "2i", 0.4313, 0.7982, 0.3767], ["C", "2i", 0.4714, 0.7386, 0.4906], ["H", "2i", -0.008, 0.584, 0.6854], ["H", "2i", 0.075, 0.6505, -0.0061], ["H", "2i", 0.0793, 0.7648, 0.4196], ["H", "2i", 0.0963, 0.0053, 0.1364], ["H", "2i", 0.1409, 0.9776, 0.5969], ["H", "2i", 0.2189, 0.3092, 0.7274], ["H", "2i", 0.2422, 0.0575, 0.9576], ["H", "2i", 0.3295, 0.6446, 0.7814], ["H", "2i", 0.3764, 0.7228, 0.1415], ["H", "2i", 0.4558, 0.8799, 0.9184], ["H", "2i", 0.4499, 0.045, 0.7396], ["N", "2i", 0.2185, 0.1075, 0.4627], ["N", "2i", 0.2509, 0.5114, 0.553], ["S", "2i", 0.3167, 0.2719, 0.2851], ["Cl", "2i", 0.3004, 0.3809, 0.9783]], "relaxed_in": "r²SCAN+rVV10", "starting_structure": "a measured one from the Crystallography Open Database"}, "values": {"mean_charges_e": {"C": 0.1, "H": 0.08, "N": -1.27, "S": 0.15, "Cl": -0.26}, "charges_of_unlike_sites_e": {"C1": -0.01, "C2": -0.01, "C3": -0.15, "C4": 0.01, "C5": -0.01, "C6": 0.02, "C7": 0.03, "C8": -0.04, "C9": -0.04, "C10": -0.03, "C11": 0.0, "C12": 0.54, "C13": -0.05, "C14": 0.51, "C15": 0.92, "C16": -0.02, "C17": 0.01, "C18": 0.11, "H1": 0.1, "H2": 0.09, "H3": 0.08, "H4": 0.07, "H5": 0.11, "H6": 0.09, "H7": 0.05, "H8": 0.07, "H9": 0.07, "H10": 0.04, "H11": 0.08}, "mean_basin_volumes_Å3": {"C": 10.4, "H": 6.5, "N": 19.1, "S": 26.6, "Cl": 30.1}}, "ground_state": {"method": "r²SCAN+rVV10", "program": "our DFT code", "energy_above_hull_meV_per_atom": 284, "magnetic_order": "none"}, "notes_on_the_results": {"notes": ["The remaining notes are on the crystal's structure and ground state.", "Its volume ends 6% smaller than in the measured structure from which it began. The calculation leaves out thermal and zero-point expansion."]}, "run_times": {"this_property": ["Our DFT code, r²SCAN+rVV10 single point with Bader charges (66 atoms, 60 k-points): 61 s on 16 vCPUs (Intel Xeon)."]}}